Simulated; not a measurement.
{"formula": "Li2SrTa2O7", "space_group": "I4/mmm", "property": "phonon spectrum", "method": {"name": "harmonic phonons by finite displacements in r²SCAN", "program": "Our DFT code for the forces and phonopy 4.13 for the interpolation, with our own scripts for the force constants and sums", "known_error": "In our tests of r²SCAN, 11 of 136 crystals with a measured structure had an imaginary mode, and in 7 crystals whose lowest mode was at 20i to 73i cm⁻¹, VASP's lay within 9 cm⁻¹ of it."}, "notes": ["The force constants are from frozen waves at 4 distinct wavevectors, on a superlattice that is at least 7 Å across.", "The LO–TO splitting is from Born charges and ε∞ found by perturbation theory in our DFT code with r²SCAN.", "The optical frequencies at Γ are without the shift of the longitudinal modes.", "The zone's boundary is listed only where a wave doubles the cell.", "The dispersion's lines are in the reciprocal axes of the conventional cell, and run from Γ up to the wave that doubles the primitive cell. A point with * is interpolated, which is least sure for the lowest branches, and can make a real mode imaginary. At ζ = 0 the longitudinal modes have their shift for that direction. On a superlattice under 10 Å across, a low mode with * can be off by half or more, as one was in our test of HfVGe.", "A negative frequency is an imaginary one.", "Wavevectors q are in the reciprocal axes of the conventional cell.", "The values leave out spin–orbit coupling.", "The remaining notes are on the crystal's structure and ground state.", "The gap in r²SCAN is typically 20 to 30% too narrow, by our tests."], "caution": "Some of these results are doubtful; see the notes after them.", "structure": {"cell": {"a": 3.948, "c": 18.17}, "sites": [["Li", "4d", 0, 0.5, 0.25], ["Sr", "2a", 0, 0, 0], ["Ta", "4e", 0, 0, 0.3846], ["O", "2b", 0, 0, 0.5], ["O", "4e", 0, 0, 0.2816], ["O", "8g", 0, 0.5, 0.1047]], "relaxed_in": "r²SCAN", "starting_structure": "a calculated one from the Materials Project"}, "values": {"has_imaginary_modes": true, "most_imaginary_frequency_cm-1": -91, "most_imaginary_at": "q = (1/2, 1/2, 0)", "highest_frequency_cm-1": 936, "optical_frequencies_at_gamma_cm-1": [72, 72, 116, 116, 135, 137, 137, 157, 190, 190, 198, 198, 208, 208, 258, 277, 277, 312, 348, 348, 349, 349, 402, 402, 420, 428, 561, 586, 586, 599, 599, 785, 788], "highest_longitudinal_frequency_at_gamma_cm-1": 839, "frequencies_at_zone_boundary_cm-1": {"q = (1/2, 1/2, 0)": [-91, 62, 80, 82, 121, 121, 124, 126, 130, 190, 201, 225, 243, 253, 266, 276, 276, 296, 301, 351, 386, 394, 421, 432, 433, 439, 441, 452, 456, 503, 630, 640, 710, 710, 933, 936], "q = (1/2, 0, 1/2)": [30, 73, 75, 98, 107, 110, 112, 170, 179, 194, 227, 229, 236, 270, 273, 294, 306, 317, 320, 329, 333, 350, 362, 364, 379, 390, 429, 434, 472, 536, 563, 580, 712, 712, 885, 887], "q = (0, 0, 1)": [40, 40, 48, 68, 68, 122, 122, 126, 159, 169, 169, 174, 174, 174, 213, 213, 258, 258, 280, 301, 340, 340, 348, 363, 363, 404, 404, 421, 448, 584, 584, 600, 600, 719, 787, 834]}, "dispersion_cm-1": {"(ζ, 0, 0)": {"ζ = 0": [0, 0, 0, 72, 72, 116, 121, 135, 137, 157, 190, 190, 191, 198, 198, 208, 256, 258, 277, 312, 330, 349, 349, 349, 402, 402, 420, 428, 445, 561, 586, 586, 599, 785, 788, 839], "ζ = 1/2*": [38, 73, 75, 92, 110, 111, 111, 165, 179, 204, 225, 229, 236, 259, 283, 294, 304, 315, 323, 328, 334, 349, 362, 364, 379, 390, 431, 432, 472, 536, 563, 580, 712, 713, 885, 887], "ζ = 1": [40, 40, 48, 68, 68, 122, 122, 126, 159, 169, 169, 174, 174, 174, 213, 213, 258, 258, 280, 301, 340, 340, 348, 363, 363, 404, 404, 421, 448, 584, 584, 600, 600, 719, 787, 834]}, "(ζ, ζ, 0)": {"ζ = 0": [0, 0, 0, 72, 72, 116, 121, 135, 137, 157, 190, 190, 191, 198, 198, 208, 256, 258, 277, 312, 330, 349, 349, 349, 402, 402, 420, 428, 445, 561, 586, 586, 599, 785, 788, 839], "ζ = 1/4*": [84, 88, 92, 102, 121, 150, 156, 166, 168, 179, 196, 198, 216, 233, 236, 263, 279, 306, 308, 318, 340, 343, 358, 395, 399, 400, 429, 458, 464, 529, 607, 613, 665, 747, 866, 878], "ζ = 1/2": [-91, 62, 80, 82, 121, 121, 124, 126, 130, 190, 201, 225, 243, 253, 266, 276, 276, 296, 301, 351, 386, 394, 421, 432, 433, 439, 441, 452, 456, 503, 630, 640, 710, 710, 933, 936]}, "(0, 0, ζ)": {"ζ = 0": [0, 0, 0, 72, 72, 116, 116, 135, 137, 137, 157, 190, 198, 198, 208, 208, 258, 277, 277, 312, 343, 349, 349, 349, 349, 402, 402, 428, 445, 586, 586, 599, 599, 722, 785, 833], "ζ = 1/2*": [29, 29, 33, 70, 70, 120, 120, 131, 146, 146, 158, 181, 191, 191, 211, 211, 268, 268, 269, 307, 342, 342, 345, 358, 358, 403, 403, 425, 447, 585, 585, 600, 600, 720, 786, 834], "ζ = 1": [40, 40, 48, 68, 68, 122, 122, 126, 159, 169, 169, 174, 174, 174, 213, 213, 258, 258, 280, 301, 340, 340, 348, 363, 363, 404, 404, 421, 448, 584, 584, 600, 600, 719, 787, 834]}}, "density_of_states": {"bin_width_cm-1": 50, "percent_of_modes": [1, 7, 11, 10, 11, 9, 11, 8, 8, 4, 2, 3, 3, 1, 3, 1, 1, 3, 1], "percent_imaginary": 0.6}, "mean_frequency_cm-1": null, "zero_point_energy_meV_per_atom": null, "vibrational_entropy_J_per_K_mol_atoms": null, "isochoric_heat_capacity_J_per_K_mol_atoms": null}, "ground_state": {"method": "r²SCAN", "program": "our DFT code", "energy_above_hull_meV_per_atom": 0, "magnetic_order": "none"}, "notes_on_the_results": {"notes": ["There are imaginary modes at 1 of the 4 wavevectors that were calculated. The lowest calculated mode is 91i cm⁻¹ at q = (1/2, 1/2, 0). It has 85% of its kinetic energy on O and 11% on Li. O moves furthest. So the crystal would distort at 0 K, unless zero-point motion prevents it. Heat can make such a structure stable, which harmonic phonons can't show.", "The sums over the modes don't count as values, since they need every mode to be real. With every imaginary mode, which is 0.6% of all, taken as a real one of the same size, the sums over the zone give a mean frequency of 341 cm⁻¹, a zero-point energy of 63.4 meV per atom, and at 298 K an entropy of 21.2 and a heat capacity of 19.5 J/(K·mol of atoms). The lowest gap in the spectrum runs from 472 to 503 cm⁻¹."]}, "run_times": {"this_property": ["Our DFT code, r²SCAN single point (12 atoms, 200 k-points): 12 s on 4 vCPUs (AMD EPYC).", "Our DFT code, r²SCAN single point, 37 runs: from 8 s (12 atoms, 200 k-points) to 20 s (24 atoms, 100 k-points) on 16 vCPUs (AMD EPYC), summing to 8.3 min.", "Our DFT code, r²SCAN DFPT permittivity and Born charges with their ground state (12 atoms, 64 k-points, further k-points of its own for the field's response): 21 s on 4 vCPUs (AMD EPYC).", "phonopy, phonon spectrum and thermal properties from given force constants (12 atoms): 3 s on 4 vCPUs (AMD EPYC).", "phonopy, phonon density of states from given force constants (12 atoms): 2 s on 4 vCPUs (AMD EPYC).", "phonopy, phonon dispersion from given force constants (12 atoms): 2 s on 4 vCPUs (AMD EPYC).", "Together these used 2.3 vCPU-hours."]}}